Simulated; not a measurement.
{"formula": "Ni2MnAl", "space_group": "I4/mmm", "property": "electric field gradients and quadrupole couplings", "method": {"name": "r²SCAN", "program": "our DFT code", "known_error": "In our tests on 74 crystals, none a known magnet or with a U, 83 quadrupole couplings lay typically 10% from the measured ones, but small ones can be far off, and in four salts with nearly degenerate d orbitals Fe's Mössbauer splittings were mostly 1.6 to 3 times too large."}, "notes": ["The gradients are for atoms at rest. Vzz is the tensor's principal value of largest size. A coupling is the size of eQVzz/h, for the isotope's tabulated quadrupole moment Q (Stone, IAEA, INDC(NDS)-0833, 2021).", "The gradient at Ni is less sure than the known error says. In our repeats of gradients over 0.3 × 10²¹ V/m² that passed our other checks, our DFT code's and VASP's sizes differed by over a quarter at 17 of 48 sites of Ni and 12 of 44 of Ir, against 4% of all others.", "The gradients are those of the magnetic state, whose order, uneven filling of the orbitals or slight distortion can give a site a gradient or an asymmetry that the structure's symmetry forbids. Where it makes a site's atoms differ, the largest is given. An NQR line leaves out the hyperfine field of that order, which would split it.", "The remaining notes are on the crystal's structure and ground state.", "r²SCAN can give a metal moments that are too large, or that the real one lacks, and can choose the wrong order."], "caution": "Some of these results are doubtful; see the notes after them.", "structure": {"cell": {"a": 3.958, "c": 6.121}, "sites": [["Ni", "4d", 0, 0.5, 0.25], ["Mn", "2a", 0, 0, 0], ["Al", "2b", 0, 0, 0.5]], "relaxed_in": "r²SCAN", "starting_structure": "a guess, made by putting other elements into another crystal's structure, and relaxing or resizing it with learned potentials"}, "values": {"sites": {"Ni": {"Vzz_1e21_V_per_m2": -2.48, "asymmetry": 0.0, "isotope": "61Ni", "quadrupole_coupling_size_MHz": 9.7, "highest_NQR_line_MHz": 4.85}, "Mn": {"Vzz_1e21_V_per_m2": 0.08, "asymmetry": 0.0, "isotope": "55Mn", "quadrupole_coupling_size_MHz": 0.663, "highest_NQR_line_MHz": 0.199}, "Al": {"Vzz_1e21_V_per_m2": 0.21, "asymmetry": 0.0, "Vzz_axis": "along c", "isotope": "27Al", "quadrupole_coupling_size_MHz": 0.748, "highest_NQR_line_MHz": 0.224}}}, "ground_state": {"method": "r²SCAN", "program": "our DFT code", "energy_above_hull_meV_per_atom": 0, "magnetic_order": "ferromagnetic"}, "notes_on_the_results": {"notes": ["By Löwdin's projections, Al's p orbital along the axis of Vzz holds 0.97 electrons, and the two across it 0.96 each on average. These counts move charge from anions to cations, so they compare only between sites with like neighbours, and to about 0.03 electron. In our tests an imbalance of under 0.2 electron followed the gradient poorly.", "At Ni and Mn, a coarser mesh of k-points may change the gradient by up to a quarter, or by 0.04 × 10²¹ V/m² where it is small."]}, "run_times": {"this_property": ["Our DFT code, r²SCAN single point with electric field gradients, 2 runs (4 atoms, spin-polarised): 32 s (8,192 k-points) and 52 s (28×28×28 k-mesh) on 16 vCPUs (AMD EPYC).", "Our DFT code, r²SCAN single point (4 atoms, 17×17×17 k-mesh, spin-polarised): 64 s on 4 vCPUs (AMD EPYC).", "Together these used 27 vCPU-minutes."]}}